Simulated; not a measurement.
{"formula": "MnAlGe", "space_group": "Pnma", "property": "relaxed structure and formation energy", "method": {"name": "r²SCAN", "program": "dft", "known_error": "On magnetic metals in our tests, it missed measured formation enthalpies by 0.08 eV per atom and volumes by 2% on average. Its competing phases and elements may have used one too. Put on one zero, their energies agreed within 0.13 meV per atom in nine of ten, but about one magnetic run in fifty ended in another state."}, "notes": ["A learned potential took the relaxation's first steps, and DFT finished it. No distortion of lower symmetry was looked for, except any that an order of spins or orbitals brings, so the crystal may be unstable against one.", "The hull is built from a list of measured and predicted phases of these elements, in the same method. Most of those were relaxed by a learned potential and then loosely by DFT, which in a few left the potential's cell as it was.", "In our tests the cohesive energies of 22 transition metals missed by 0.4 eV per atom on average, and a compound carries its elements' errors in proportion.", "The states at the Fermi level are averaged over about 0.1 eV.", "The formation energy is relative to antiferromagnetic δ-Mn (lower in r²SCAN than its usual form), fcc Al and diamond Ge.", "r²SCAN can give a metal moments that are too large, or that the real one lacks, and can choose the wrong order.", "r²SCAN's large moments on Mn made several metals' volumes over 5% too large in our tests."], "values": {"formation_energy_eV_per_atom": -0.08, "energy_above_hull_meV_per_atom": 136, "cohesive_energy_eV_per_atom": 3.65, "band_gap_eV": 0.0, "states_at_fermi_level_per_eV_per_atom": 0.37, "unenhanced_sommerfeld_coefficient_mJ_per_K2_per_mol_of_atoms": 0.88, "density_g_per_cm3": 5.91, "volume_Å3_per_atom": 14.48, "magnetic_order": "antiferromagnetic", "kind_of_order_is_decided_in_this_method": true, "net_moment_μB_per_formula_unit": 0.0, "dimensions_of_bonding": 3, "is_polar": false, "nearest_neighbours_Å": {"Mn–Ge": 2.62, "Al–Ge": 2.63}, "neighbours": {"Mn": "5 Ge (2 at 2.62, 2 at 2.66 and 1 at 2.82 Å), 5 Al (2 at 2.69, 2 at 2.73 and 1 at 2.76 Å) and 2 Mn at 2.91 Å [cuboctahedron]", "Al": "5 Ge at 2.63 to 2.98 Å, 5 Mn (2 at 2.69, 2 at 2.73 and 1 at 2.76 Å) and 2 Al at 2.72 Å [cuboctahedron]", "Ge": "5 Mn (2 at 2.62, 2 at 2.66 and 1 at 2.82 Å), 5 Al at 2.63 to 2.98 Å and 2 Ge at 2.94 Å [cuboctahedron]"}, "lowest_mixture_of_other_formulas": [{"formula": "MnAl", "space_group": "P4/mmm", "share_of_atoms": 0.667, "formation_energy_eV_per_atom": -0.324, "structure_is_from": "the Materials Project"}, {"formula": "Ge", "share_of_atoms": 0.333}], "energy_above_that_mixture_meV_per_atom": 136}, "measured": ["Measured on MnAlGe (P4/nmm): band gap 0 eV (metallic, no gap).", "Measured on MnAlGe (tetragonal, P4/nmm): density 5.65 g/cm³.", "Measured on MnAlGe (Cu2Sb type, P4/nmm): saturation moment per atom 0.567 μB.", "Measured on MnAlGe (Cu2Sb type, P4/nmm): saturation moment per atom 0.567 μB (spontaneous moment).", "Measured on MnAlGe (P4/nmm): volume 15.15 Å³/atom (diffraction)."], "structure": {"cell": {"a": 5.808, "b": 3.643, "c": 8.214}, "sites": [["Mn", "4c", 0.1203, 0.25, 0.2448], ["Al", "4c", 0.1298, 0.25, 0.5813], ["Ge", "4c", 0.1421, 0.25, 0.9018]], "relaxed_in": "r²SCAN", "before_relaxation": {"source": "a calculated one from the Alexandria database", "space_group": "Pnma", "cell": {"a": 6.246, "b": 3.136, "c": 8.082}, "sites": [["Mn", "4c", 0.123, 0.25, 0.2456], ["Al", "4c", 0.123, 0.25, 0.5895], ["Ge", "4c", 0.1336, 0.25, 0.9055]]}}, "notes_on_the_results": {"notes": ["Another structure of this formula, a measured one (COD 9008318) in space group P4/nmm, lies 117 meV per atom below the crystal. That structure has a formation energy of −0.196 eV per atom and 14.9 Å³ per atom, and is listed with 6 atoms in its primitive cell. On its own mesh of k-points, that structure's gap is zero in r²SCAN."]}, "run_times": {"relaxation_and_ground_state": ["The learned potential PET-OMat, first guess at the structure, which DFT may not use (12 atoms): 7 s on 4 vCPUs (Intel Xeon).", "r²SCAN single point, 2 runs (12 atoms): 13 s (60 k-points, spin-polarised) and 13 s (270 k-points, light settings) on 4 vCPUs (AMD EPYC).", "r²SCAN single point, 20 runs (spin-polarised): from 10 s (12 atoms, 270 k-points, light settings) to 24 s (12 atoms, 490 k-points) on 16 vCPUs (AMD EPYC), summing to 4.7 min.", "r²SCAN relaxation, 7 runs (spin-polarised): from 16 s (24 atoms, 72 k-points, 2 steps) to 60 s (24 atoms, 120 k-points, 13 steps) on 16 vCPUs (AMD EPYC), summing to 3.7 min.", "r²SCAN single point with band energies (12 atoms, 490 k-points, bands at 250 k-points, spin-polarised): 51 s on 16 vCPUs (AMD EPYC).", "Together these used 2.5 vCPU-hours."]}}